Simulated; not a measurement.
{"formula": "Tl2GeAs2S6", "space_group": "P-3", "property": "Bader charges", "method": {"name": "r²SCAN+rVV10, with Bader's analysis of the density", "program": "our DFT code", "known_error": "In our tests on over 100 crystals, our DFT code's and VASP's mean charges of an element differed by 0.01 e in the median, and by about 0.3 e at most, in perchlorates, where our DFT code's match a calculation with all the electrons."}, "notes": ["A Bader charge is not an oxidation state: in a salt it's usually smaller, and in an alloy it also counts how the atoms share the space.", "Our own script averages the atoms' charges, and gives any maximum of the density on a bond between two like atoms of a non-metal or metalloid to those atoms.", "The values leave out spin–orbit coupling.", "The remaining notes are on the crystal's structure and ground state.", "Without spin–orbit coupling, a narrow gap in r²SCAN+rVV10 of a compound of Sb, Te, Hg or Tl can be too wide as well as too narrow."], "structure": {"cell": {"a": 6.52, "c": 7.103}, "sites": [["Tl", "2d", "1/3", "2/3", 0.3893], ["Ge", "1a", 0, 0, 0], ["As", "2d", "1/3", "2/3", 0.9377], ["S", "6g", 0.1166, 0.325, 0.7803]], "relaxed_in": "r²SCAN+rVV10", "starting_structure": "a calculated one from the Alexandria database"}, "values": {"mean_charges_e": {"Tl": 0.65, "Ge": 1.39, "As": 0.81, "S": -0.72}, "mean_basin_volumes_Å3": {"Tl": 28.8, "Ge": 11.3, "As": 18.3, "S": 26.0}}, "ground_state": {"method": "r²SCAN+rVV10", "program": "our DFT code", "energy_above_hull_meV_per_atom": 33, "magnetic_order": "none"}, "run_times": {"this_property": ["Our DFT code, r²SCAN+rVV10 single point with Bader charges (11 atoms, 144 k-points): 45 s on 4 vCPUs (Intel Xeon)."]}}